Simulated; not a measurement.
{"formula": "Ca2Au7Ge", "space_group": "P-4m2", "property": "Bader charges", "method": {"name": "r²SCAN, with Bader's analysis of the density", "program": "our DFT code", "known_error": "In our tests on over 100 crystals, our DFT code's and VASP's mean charges of an element differed by 0.01 e in the median, and by about 0.3 e at most, in perchlorates, where our DFT code's match a calculation with all the electrons."}, "notes": ["Sites are numbered by element in the order of the structure's list, and are given only where an element's atoms differ by 0.05 e or more.", "A Bader charge is not an oxidation state: in a salt it's usually smaller, and in an alloy it also counts how the atoms share the space.", "Our own script averages the atoms' charges, and gives any maximum of the density on a bond between two like atoms of a non-metal or metalloid to those atoms.", "Electrons between the atoms, as in an electride, count as an atom's unless the density has a maximum there.", "The values leave out spin–orbit coupling."], "values": {"mean_charges_e": {"Ca": 1.49, "Au": -0.47, "Ge": 0.34}, "charges_of_unlike_sites_e": {"Au1": -0.17, "Au2": -0.17, "Au3": -0.39, "Au4": -0.7, "Au5": -0.59}, "mean_basin_volumes_Å3": {"Ca": 13.9, "Au": 23.6, "Ge": 17.7}}, "structure": {"cell": {"a": 3.985, "c": 13.266}, "sites": [["Ca", "2g", 0, 0.5, 0.2505], ["Au", "1a", 0, 0, 0], ["Au", "1b", 0.5, 0.5, 0], ["Au", "1c", 0.5, 0.5, 0.5], ["Au", "2g", 0, 0.5, 0.6477], ["Au", "2g", 0, 0.5, 0.8484], ["Ge", "1d", 0, 0, 0.5]], "relaxed_in": "r²SCAN", "starting_structure": "a calculated one from the Alexandria database"}, "ground_state": {"method": "r²SCAN", "program": "our DFT code", "energy_above_hull_meV_per_atom": 88, "magnetic_order": "none"}, "run_times": {"this_property": ["Our DFT code, r²SCAN single point with Bader charges (10 atoms, 486 k-points): 60 s on 4 vCPUs (Intel Xeon)."]}}